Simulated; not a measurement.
{"material": "ZrRh₃ on AlN(10-10)", "family": "contacts to nitride semiconductors", "design": {"semiconductor": "AlN", "face": "(10-10)", "contact": "ZrRh3"}, "name": "ZrRh₃ on AlN(10-10)", "semiconductor": "AlN", "semiconductor_face": "(10-10)", "contact": "ZrRh3", "contact_structure": "relaxed from COD 1539035", "contact_space_group": "Pm-3m", "spin": "none, so any magnetic order is left out", "terminating_element": null, "segregated_element": null, "method": "Periodic cells of alternating semiconductor and contact, each with two interfaces and its own orientation of the contact, which takes the strain. The learned potential PET-MAD chose each cell's endings and arrangement. Our DFT code then relaxed all but the semiconductor's middle in r²SCAN (PAW, 480 eV). A barrier joins r²SCAN's Fermi level to the bulk's HSE06 band edges through the electrostatic potential in that middle, with spin–orbit coupling in the valence edge. It and the interface energy are means of the cell's two interfaces. The interface energy is against the bulk semiconductor and the strained contact, whose strain energy is the learned potential's, at the chemical potentials given, which are in the middle of any range that is left free, and against the pure element for any added atoms. That with no reservoir has each cell at the potentials that favour it least, of those that the two crystals allow. A relaxation has settled once its forces are under 0.12 eV/Å and the next step promises under 0.03 eV, or once they are under 0.35 eV/Å and two steps have gained under 0.03 eV.", "check_against_measurements": {"summary": "This method failed its comparison with measurements on such contacts. Against published electron barriers of 13 contacts on GaN and AlN, it was 1.16 eV off (root mean square), though studies of n-type and p-type layers differ by more than that among themselves. Within one study, the difference between two contacts was 1.00 eV off, which is worse than the 0.42 eV of predicting none. AlGaN₂, BN, most compounds and interface energies are unchecked. That comparison came before the search was made to favour stoichiometric faces, and a rerun of most of its cases was still worse than predicting none. The calculated gaps of GaN and AlN are 3.15 and 5.61 eV, against a measured 3.43 (Liu et al., MRS Proceedings) and 6.02 (Physical Review B 82, 075208, 2010). So these values are this method's, and aren't known to be a real contact's.", "properties": {}}, "notes": ["with one cell, the barrier is that of the arrangement found, and another search could give a different one", "every interface is clean and at 0 K; the search lets the outer 3 to 4 Å of each crystal mix, which for a reactive metal can take up most or all of the contact, as that may be only 11 Å thick", "the search is short and can miss the lowest arrangement, and the barriers have no image lowering or band bending", "the k-mesh is shifted to leave out the zone's centre, so states at a band's very edge aren't sampled; a negative barrier means that the Fermi level lies in the band, and its size is rough", "VASP supplied the band edges' small steps from the k-mesh to the true extrema, and the spin–orbit shift", "in choosing the cells, any more or less N than a stoichiometric face has was priced at whichever end of the semiconductor's range of chemical potentials favours it least"], "electron_barrier_eV": 2.98, "hole_barrier_eV": 2.63, "hse06_band_gap_eV": 5.61, "interface_energy_J_per_m2": 1.99, "interface_energy_with_no_reservoir_J_per_m2": 2.5, "values_are": "means over the cells", "cells_without_a_result": 0, "barrier_standard_error_eV": 0.27, "barrier_standard_error_is": "from the 0.27 eV by which such a contact's cells usually scatter", "chemical_potentials_against_the_elements_eV": {"Al": -1.63, "N": -1.63, "Zr": -1.49, "Rh": -0.5}, "cells": [{"contact_face": "(100)", "contact_strains_percent": [6.5, -6.0], "area_angstrom2": 61.8, "formula": "Al72N72Rh40Zr16", "electron_barrier_eV": 2.98, "hole_barrier_eV": 2.63, "interface_energy_J_per_m2": 1.99, "k_mesh": [4, 4, 1], "largest_force_eV_per_angstrom": 0.088, "relaxation_settled": true, "thickest_mixed_layer_angstrom": 0.0, "contact_atoms": 56, "contact_atoms_over_3.6_angstrom_from_the_semiconductors": 40, "structure_from_the_learned_potential": {"lattice_angstrom": [[3.106, 4.974, 0.0], [-9.318, 4.974, 0.0], [6.22, 0.005, 38.753]], "species": ["Rh", "Rh", "Rh", "Rh", "Rh", "Rh", "Rh", "Rh", "Zr", "Rh", "Rh", "Zr", "Zr", "Rh", "Rh", "Zr", "N", "Al", "Al", "Al", "N", "N", "N", "Al", "N", "N", "Al", "Al", "Al", "Al", "N", "N", "Al", "N", "N", "Al", "N", "N", "Al", "Al", "N", "N", "Al", "Al", "N", "N", "Al", "Al", "Al", "N", "Al", "N", "Al", "N", "Al", "N", "Al", "N", "Al", "N", "Al", "N", "Al", "N", "Al", "N", "Al", "N", "Al", "N", "Al", "N", "Al", "N", "Al", "N", "Al", "N", "Al", "N", "Al", "N", "Al", "N", "Al", "N", "Al", "N", "Al", "N", "Al", "N", "Al", "N", "Al", "N", "Al", "N", "Al", "N", "Al", "N", "Al", "N", "Al", "N", "Al", "N", "Al", "N", "Al", "N", "Al", "N", "Al", "N", "Al", "N", "Al", "N", "Al", "N", "Al", "N", "Al", "N", "Al", "N", "Al", "Al", "N", "Al", "N", "Al", "N", "N", "Al", "Al", "N", "N", "N", "Al", "N", "Al", "N", "N", "Al", "Al", "Al", "Al", "N", "N", "Al", "N", "N", "Al", "N", "Al", "Al", "N", "Zr", "Rh", "Rh", "Zr", "Zr", "Rh", "Rh", "Zr", "Rh", "Rh", "Rh", "Rh", "Rh", "Rh", "Rh", "Rh", "Zr", "Zr", "Zr", "Zr", "Rh", "Rh", "Rh", "Rh", "Rh", "Rh", "Rh", "Rh", "Rh", "Rh", "Rh", "Rh", "Zr", "Zr", "Zr", "Zr", "Rh", "Rh", "Rh", "Rh"], "cartesian_positions_angstrom": [[-2.098, 2.177, -15.545], [-0.599, 4.559, -15.517], [1.758, 3.332, -15.44], [-2.956, 5.672, -15.428], [-5.217, 7.075, -15.358], [0.301, 1.012, -15.375], [-4.579, 3.111, -15.326], [-6.79, 4.618, -15.316], [1.369, 5.313, -13.78], [-4.828, 5.167, -13.507], [-5.615, 9.13, -13.453], [-7.013, 6.751, -13.339], [-3.295, 7.659, -13.347], [-0.211, 2.902, -13.343], [-1.271, 5.772, -13.301], [-2.876, 3.384, -13.288], [-6.227, 8.026, -11.374], [-6.107, 4.89, -11.211], [-6.164, 9.957, -11.214], [-0.098, 4.914, -11.176], [-3.12, 7.986, -11.179], [-3.098, 3.215, -11.155], [-0.012, 3.06, -11.173], [-3.148, 5.128, -11.138], [1.532, 5.551, -10.406], [-7.704, 5.578, -10.366], [-7.763, 7.485, -10.348], [-1.574, 2.487, -10.346], [-4.704, 7.47, -10.334], [-4.634, 2.531, -10.307], [-1.555, 5.628, -10.258], [-4.69, 5.596, -10.214], [1.552, 4.981, -8.537], [1.564, 3.087, -8.559], [-4.674, 8.075, -8.545], [-7.747, 4.992, -8.52], [-1.557, 3.068, -8.536], [-4.66, 3.091, -8.503], [-1.562, 4.969, -8.479], [-4.664, 4.978, -8.45], [0.001, 0.603, -7.657], [0.008, 5.561, -7.632], [0.002, 2.501, -7.637], [-3.114, 7.476, -7.623], [-6.223, 5.584, -7.604], [-3.104, 5.577, -7.6], [-6.212, 7.481, -7.621], [-3.107, 2.491, -7.616], [-3.105, 4.984, -5.81], [-3.105, 3.085, -5.832], [0.004, 4.983, -5.823], [0.002, 3.083, -5.846], [-6.216, 4.986, -5.813], [-3.11, 8.063, -5.834], [0.0, 0.019, -5.834], [-6.213, 8.069, -5.838], [-4.659, 2.501, -4.931], [-1.553, 5.576, -4.931], [-1.553, 2.501, -4.931], [1.553, 5.576, -4.931], [-4.659, 7.475, -4.931], [-4.659, 5.576, -4.931], [1.553, 2.501, -4.931], [-7.765, 5.576, -4.931], [-1.553, 4.988, -3.138], [-1.553, 3.089, -3.138], [1.553, 4.988, -3.138], [1.553, 3.089, -3.138], [-4.659, 4.988, -3.138], [-4.659, 3.089, -3.138], [-7.765, 4.988, -3.138], [-4.659, 8.062, -3.138], [-3.106, 2.501, -2.242], [0.0, 5.576, -2.242], [0.0, 2.501, -2.242], [0.0, 0.602, -2.242], [-3.106, 7.475, -2.242], [-3.106, 5.576, -2.242], [-6.212, 7.475, -2.242], [-6.212, 5.576, -2.242], [0.0, 4.988, -0.448], [0.0, 3.089, -0.448], [0.0, 0.014, -0.448], [-6.212, 8.062, -0.448], [-3.106, 4.988, -0.448], [-3.106, 3.089, -0.448], [-6.212, 4.988, -0.448], [-3.106, 8.062, -0.448], [-1.553, 2.501, 0.448], [1.553, 5.576, 0.448], [1.553, 2.501, 0.448], [-7.765, 5.576, 0.448], [-4.659, 2.501, 0.448], [-1.553, 5.576, 0.448], [-4.659, 7.475, 0.448], [-4.659, 5.576, 0.448], [1.553, 4.988, 2.242], [1.553, 3.089, 2.242], [-7.765, 4.988, 2.242], [-4.659, 8.062, 2.242], [-1.553, 4.988, 2.242], [-1.553, 3.089, 2.242], [-4.659, 4.988, 2.242], [-4.659, 3.089, 2.242], [0.0, 2.501, 3.138], [0.0, 0.602, 3.138], [-6.212, 7.475, 3.138], [-6.212, 5.576, 3.138], [-3.106, 2.501, 3.138], [0.0, 5.576, 3.138], [-3.106, 7.475, 3.138], [-3.106, 5.576, 3.138], [0.0, 0.014, 4.931], [-6.212, 8.062, 4.931], [-6.212, 4.988, 4.931], [-3.106, 8.062, 4.931], [0.0, 4.988, 4.931], [0.0, 3.089, 4.931], [-3.106, 4.988, 4.931], [-3.106, 3.089, 4.931], [1.554, 2.507, 5.834], [-7.766, 5.583, 5.838], [-4.663, 7.474, 5.813], [-4.663, 5.577, 5.834], [-1.549, 2.498, 5.823], [1.555, 5.571, 5.845], [-4.658, 2.498, 5.81], [-1.552, 5.573, 5.832], [-1.552, 4.978, 7.616], [-7.763, 4.996, 7.622], [-4.656, 3.091, 7.6], [-4.665, 4.99, 7.623], [-4.668, 8.072, 7.604], [1.557, 4.989, 7.637], [-1.542, 3.076, 7.631], [1.557, 3.091, 7.657], [-3.109, 7.466, 8.45], [-3.112, 2.484, 8.478], [-3.105, 5.579, 8.503], [-0.002, 5.557, 8.535], [-6.225, 5.59, 8.545], [-6.191, 7.48, 8.52], [0.012, 0.602, 8.56], [0.002, 2.497, 8.537], [-3.134, 8.084, 10.214], [-3.104, 3.143, 10.255], [-3.077, 5.02, 10.306], [-6.254, 4.985, 10.334], [-0.016, 4.979, 10.346], [-6.207, 9.976, 10.352], [-6.147, 8.067, 10.365], [-0.017, 3.07, 10.405], [-4.696, 2.645, 11.134], [-1.543, 5.706, 11.154], [1.543, 5.554, 11.174], [-1.648, 2.435, 11.176], [-4.67, 5.5, 11.179], [-7.714, 7.473, 11.209], [-4.551, 7.379, 11.212], [-7.776, 5.543, 11.376], [-1.318, 5.872, 13.285], [-2.809, 3.298, 13.313], [1.349, 5.391, 13.341], [-4.838, 5.174, 13.346], [-5.454, 9.238, 13.348], [-7.164, 6.643, 13.451], [-3.265, 7.658, 13.508], [-0.173, 2.829, 13.782], [-5.229, 7.105, 15.314], [-3.017, 5.601, 15.328], [1.861, 3.498, 15.377], [-6.761, 4.594, 15.359], [-4.501, 3.186, 15.428], [0.213, 0.848, 15.439], [-2.144, 2.073, 15.521], [-0.535, 4.669, 15.544], [-4.863, 5.17, 17.337], [-0.969, 6.458, 17.508], [-0.162, 2.736, 17.402], [-5.583, 8.928, 17.41], [-3.31, 7.627, 17.347], [-2.514, 3.946, 17.438], [1.404, 5.233, 17.461], [-7.145, 6.485, 17.344], [-5.223, 7.041, 19.347], [-4.431, 3.369, 19.392], [-0.564, 4.553, 19.405], [0.229, 0.882, 19.359], [-2.899, 5.811, 19.375], [-2.103, 2.1, 19.44], [1.761, 3.325, 19.379], [-6.762, 4.586, 19.315], [-4.819, 5.225, 21.351], [-0.926, 6.441, 21.34], [-0.204, 2.684, 21.415], [-5.63, 8.946, 21.245], [-3.255, 7.723, 21.295], [-2.486, 3.998, 21.413], [1.348, 5.142, 21.41], [-7.174, 6.433, 21.317]]}, "structure_relaxed_in_r2scan": {"lattice_angstrom": [[3.106, 4.974, 0.0], [-9.318, 4.974, 0.0], [6.215, -0.008, 38.712]], "species": ["Rh", "Rh", "Rh", "Rh", "Rh", "Rh", "Rh", "Rh", "Zr", "Rh", "Rh", "Zr", "Zr", "Rh", "Rh", "Zr", "N", "Al", "Al", "Al", "N", "N", "N", "Al", "N", "N", "Al", "Al", "Al", "Al", "N", "N", "Al", "N", "N", "Al", "N", "N", "Al", "Al", "N", "N", "Al", "Al", "N", "N", "Al", "Al", "Al", "N", "Al", "N", "Al", "N", "Al", "N", "Al", "N", "Al", "N", "Al", "N", "Al", "N", "Al", "N", "Al", "N", "Al", "N", "Al", "N", "Al", "N", "Al", "N", "Al", "N", "Al", "N", "Al", "N", "Al", "N", "Al", "N", "Al", "N", "Al", "N", "Al", "N", "Al", "N", "Al", "N", "Al", "N", "Al", "N", "Al", "N", "Al", "N", "Al", "N", "Al", "N", "Al", "N", "Al", "N", "Al", "N", "Al", "N", "Al", "N", "Al", "N", "Al", "N", "Al", "N", "Al", "N", "Al", "N", "Al", "Al", "N", "Al", "N", "Al", "N", "N", "Al", "Al", "N", "N", "N", "Al", "N", "Al", "N", "N", "Al", "Al", "Al", "Al", "N", "N", "Al", "N", "N", "Al", "N", "Al", "Al", "N", "Zr", "Rh", "Rh", "Zr", "Zr", "Rh", "Rh", "Zr", "Rh", "Rh", "Rh", "Rh", "Rh", "Rh", "Rh", "Rh", "Zr", "Zr", "Zr", "Zr", "Rh", "Rh", "Rh", "Rh", "Rh", "Rh", "Rh", "Rh", "Rh", "Rh", "Rh", "Rh", "Zr", "Zr", "Zr", "Zr", "Rh", "Rh", "Rh", "Rh"], "cartesian_positions_angstrom": [[-2.106, 2.221, -15.56], [-0.592, 4.598, -15.517], [1.763, 3.355, -15.426], [-2.953, 5.702, -15.441], [-5.209, 7.096, -15.362], [0.321, 1.063, -15.311], [-4.559, 3.12, -15.327], [-6.808, 4.588, -15.278], [1.408, 5.363, -13.84], [-4.808, 5.179, -13.535], [-5.657, 9.058, -13.403], [-7.078, 6.716, -13.378], [-3.29, 7.668, -13.351], [-0.23, 3.003, -13.283], [-1.26, 5.818, -13.33], [-2.857, 3.378, -13.27], [-6.226, 8.032, -11.343], [-6.098, 4.906, -11.238], [-6.179, 9.957, -11.206], [-0.109, 4.947, -11.207], [-3.115, 7.991, -11.188], [-3.095, 3.215, -11.162], [-0.01, 3.082, -11.144], [-3.133, 5.151, -11.151], [1.529, 5.568, -10.387], [-7.71, 5.581, -10.362], [-7.758, 7.488, -10.356], [-1.568, 2.498, -10.344], [-4.702, 7.467, -10.346], [-4.632, 2.535, -10.312], [-1.555, 5.636, -10.229], [-4.681, 5.595, -10.21], [1.548, 4.988, -8.552], [1.566, 3.09, -8.547], [-4.669, 8.078, -8.539], [-7.746, 4.996, -8.54], [-1.558, 3.076, -8.52], [-4.66, 3.098, -8.495], [-1.561, 4.978, -8.485], [-4.66, 4.985, -8.462], [0.002, 0.604, -7.655], [0.01, 5.566, -7.621], [0.004, 2.503, -7.644], [-3.113, 7.478, -7.63], [-6.222, 5.586, -7.603], [-3.105, 5.58, -7.591], [-6.21, 7.484, -7.628], [-3.108, 2.495, -7.62], [-3.106, 4.985, -5.816], [-3.105, 3.086, -5.822], [0.004, 4.983, -5.829], [0.002, 3.082, -5.836], [-6.216, 4.987, -5.822], [-3.109, 8.064, -5.827], [0.0, 0.02, -5.844], [-6.212, 8.068, -5.83], [-4.659, 2.501, -4.931], [-1.553, 5.576, -4.931], [-1.553, 2.501, -4.931], [1.553, 5.576, -4.931], [-4.659, 7.475, -4.931], [-4.659, 5.576, -4.931], [1.553, 2.501, -4.931], [-7.765, 5.576, -4.931], [-1.553, 4.988, -3.138], [-1.553, 3.089, -3.138], [1.553, 4.988, -3.138], [1.553, 3.089, -3.138], [-4.659, 4.988, -3.138], [-4.659, 3.089, -3.138], [-7.765, 4.988, -3.138], [-4.659, 8.062, -3.138], [-3.106, 2.501, -2.242], [0.0, 5.576, -2.242], [0.0, 2.501, -2.242], [0.0, 0.602, -2.242], [-3.106, 7.475, -2.242], [-3.106, 5.576, -2.242], [-6.212, 7.475, -2.242], [-6.212, 5.576, -2.242], [0.0, 4.988, -0.448], [0.0, 3.089, -0.448], [0.0, 0.014, -0.448], [-6.212, 8.062, -0.448], [-3.106, 4.988, -0.448], [-3.106, 3.089, -0.448], [-6.212, 4.988, -0.448], [-3.106, 8.062, -0.448], [-1.553, 2.501, 0.448], [1.553, 5.576, 0.448], [1.553, 2.501, 0.448], [-7.765, 5.576, 0.448], [-4.659, 2.501, 0.448], [-1.553, 5.576, 0.448], [-4.659, 7.475, 0.448], [-4.659, 5.576, 0.448], [1.553, 4.988, 2.242], [1.553, 3.089, 2.242], [-7.765, 4.988, 2.242], [-4.659, 8.062, 2.242], [-1.553, 4.988, 2.242], [-1.553, 3.089, 2.242], [-4.659, 4.988, 2.242], [-4.659, 3.089, 2.242], [0.0, 2.501, 3.138], [0.0, 0.602, 3.138], [-6.212, 7.475, 3.138], [-6.212, 5.576, 3.138], [-3.106, 2.501, 3.138], [0.0, 5.576, 3.138], [-3.106, 7.475, 3.138], [-3.106, 5.576, 3.138], [0.0, 0.014, 4.931], [-6.212, 8.062, 4.931], [-6.212, 4.988, 4.931], [-3.106, 8.062, 4.931], [0.0, 4.988, 4.931], [0.0, 3.089, 4.931], [-3.106, 4.988, 4.931], [-3.106, 3.089, 4.931], [1.554, 2.506, 5.844], [-7.765, 5.581, 5.832], [-4.663, 7.473, 5.822], [-4.662, 5.576, 5.828], [-1.549, 2.496, 5.829], [1.555, 5.568, 5.837], [-4.659, 2.498, 5.815], [-1.552, 5.572, 5.823], [-1.554, 4.979, 7.62], [-7.762, 4.995, 7.63], [-4.657, 3.091, 7.592], [-4.666, 4.989, 7.631], [-4.669, 8.07, 7.604], [1.558, 4.987, 7.644], [-1.542, 3.076, 7.622], [1.556, 3.088, 7.655], [-3.106, 7.468, 8.463], [-3.113, 2.488, 8.486], [-3.106, 5.582, 8.496], [-0.005, 5.56, 8.522], [-6.221, 5.588, 8.541], [-6.192, 7.48, 8.541], [0.013, 0.6, 8.549], [-0.004, 2.498, 8.552], [-3.127, 8.077, 10.212], [-3.107, 3.145, 10.23], [-3.078, 5.017, 10.313], [-6.254, 4.976, 10.347], [-0.014, 4.98, 10.345], [-6.203, 9.971, 10.357], [-6.156, 8.063, 10.364], [-0.023, 3.077, 10.388], [-4.684, 2.66, 11.153], [-1.54, 5.697, 11.163], [1.544, 5.566, 11.145], [-1.661, 2.457, 11.209], [-4.667, 5.5, 11.189], [-7.731, 7.466, 11.208], [-4.544, 7.388, 11.24], [-7.778, 5.541, 11.344], [-1.303, 5.858, 13.271], [-2.81, 3.325, 13.334], [1.325, 5.483, 13.285], [-4.841, 5.175, 13.352], [-5.523, 9.196, 13.382], [-7.208, 6.565, 13.405], [-3.252, 7.659, 13.537], [-0.143, 2.869, 13.844], [-5.252, 7.068, 15.28], [-3.004, 5.6, 15.33], [1.876, 3.543, 15.314], [-6.758, 4.602, 15.364], [-4.504, 3.207, 15.444], [0.212, 0.861, 15.429], [-2.143, 2.103, 15.52], [-0.551, 4.701, 15.562], [-4.866, 5.172, 17.33], [-0.944, 6.498, 17.526], [-0.167, 2.751, 17.388], [-5.599, 8.91, 17.379], [-3.314, 7.605, 17.339], [-2.512, 3.972, 17.436], [1.406, 5.242, 17.444], [-7.15, 6.487, 17.313], [-5.234, 7.049, 19.317], [-4.418, 3.39, 19.398], [-0.575, 4.562, 19.399], [0.24, 0.903, 19.318], [-2.916, 5.815, 19.376], [-2.104, 2.096, 19.421], [1.744, 3.328, 19.339], [-6.763, 4.583, 19.295], [-4.826, 5.237, 21.328], [-0.94, 6.423, 21.336], [-0.207, 2.685, 21.385], [-5.603, 8.984, 21.19], [-3.252, 7.728, 21.271], [-2.491, 4.0, 21.402], [1.345, 5.118, 21.376], [-7.171, 6.458, 21.279]]}}], "notes_on_the_results": {"notes": ["the search could add or remove atoms at the chemical potentials given, as if from a reservoir, and the interface energy includes what that gained; had the two crystals been their only source, with pure elements left over, the same cells would give 2.50 J/m², or less if those elements reacted in turn"]}, "run_times": ["structure search with the learned potential PET-MAD (200 atoms): 1,061 s on 16 vCPUs (AMD EPYC).", "r²SCAN relaxation in our DFT code (200 atoms): 250 s on 16 vCPUs (AMD EPYC).", "r²SCAN single point in our DFT code (200 atoms): 1,583 s on 16 vCPUs (Intel Xeon)."]}